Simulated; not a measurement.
{"formula": "Sc2AgGa3", "space_group": "Pmm2", "property": "magnetic moments under pressure", "method": {"name": "r²SCAN, from cells of slightly less and more volume with the shape and atoms relaxed, at 0 K", "program": "dft", "known_error": "In our tests of r²SCAN on three strongly magnetic metals, the net moment's fall with pressure was within 12% of the measured one in two of them, but three times too small in YFe₂, and in 29 crystals whose d ln m/d ln V was 1 or more, another meta-GGA found no magnetic order in half, and typically differed by a factor of two in the rest."}, "caution": "The crystal's structure or ground state is in some doubt; see the notes after the results.", "values": {"log_moment_slope_with_log_volume": null, "hydrostatic_bulk_modulus_GPa": 89.2}, "structure": {"cell": {"a": 3.227, "b": 4.407, "c": 7.589}, "sites": [["Sc", "1a", 0, 0, 0], ["Sc", "1b", 0, 0.5, 0.4801], ["Ag", "1c", 0.5, 0, 0.6597], ["Ga", "1c", 0.5, 0, 0.3241], ["Ga", "1d", 0.5, 0.5, 0.1552], ["Ga", "1d", 0.5, 0.5, 0.8242]], "relaxed_in": "r²SCAN", "starting_structure": "a calculated one, made by putting other elements into a structure from the Materials Project or the Crystallography Open Database and relaxing it with the learned potential PET-OMat"}, "ground_state": {"method": "r²SCAN", "program": "dft", "energy_above_hull_meV_per_atom": 7, "magnetic_order": "ferromagnetic", "kind_of_order_is_decided_in_this_method": false}, "notes_on_the_results": {"notes": ["With 2% less and more volume (steps of 0.02 in ln V), and the shape and atoms relaxed, in the same magnetic order, the pressure changes by +1.86 and −1.70 GPa, which is a bulk modulus of 89.2 GPa. Each 1% of volume changes a by 0.51%, b by 0.25% and c by 0.23%.", "The moments are too weak for a slope, at 0.041 μB per atom. From the squeezed cell to the stretched one, the integral of the spin density's size is 0.040, 0.041 and 0.041 μB per atom.", "The remaining notes are on the crystal's structure and ground state.", "The crystal lies 7 meV per atom above another structure of this formula, one built by analogy with a form of Y₂AgGa₃, in space group P3m1.", "DFT often gives a metal weak moments that the real one lacks, so this one's may not be real."]}, "run_times": {"this_property": ["r²SCAN relaxation in a fixed cell, 8 runs (6 atoms, 840 k-points, spin-polarised): from 17 s to 59 s (both of those: 2 steps) on 16 vCPUs, summing to 4.5 min."]}}